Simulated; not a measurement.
{"formula": "WSe2", "space_group": "P6_3mc", "property": "band gap", "method": {"name": "HSE06, without phonons or spin–orbit coupling, but for the values that name the coupling", "program": "dft", "known_error": "In our tests on 150 semiconductors to which it gave 1 to 4 eV, HSE06 missed the measured gap by 0.3 eV on average, and was up to about 1 eV too narrow in ionic ones."}, "notes": ["HSE06's band edges were sought on its k-mesh, at points where the ground state's bands lie at or near their edges, and where its own levels pointed to a narrower gap. So a place that symmetry doesn't fix is usually taken from those bands, and is only rough.", "The change that spin–orbit coupling makes to the gap is from HSE06 made self-consistent with it.", "In our tests on 16 gaps under 4 eV, HSE06 with the coupling was 0.2 eV narrower than measured on average, and it can be 1 eV narrower in an ionic crystal.", "Coordinates of k are in the reciprocal axes of the conventional cell."], "structure": {"cell": {"a": 3.303, "c": 26.5}, "sites": [["W", "2b", "1/3", "2/3", 0], ["W", "2b", "1/3", "2/3", 0.2517], ["Se", "2a", 0, 0, 0.0628], ["Se", "2a", 0, 0, 0.4372], ["Se", "2b", "1/3", "2/3", 0.6889], ["Se", "2b", "1/3", "2/3", 0.8145]], "relaxed_in": "r²SCAN+rVV10", "starting_structure": "a calculated one from the Open Quantum Materials Database"}, "values": {"band_gap_eV": 1.57, "gap_type": "indirect", "valence_top_at": "Γ", "conduction_bottom_at": "near k = (0.18, 0.18, 0)", "least_direct_gap_eV": 1.98, "least_direct_gap_at": "K", "band_gap_with_spin_orbit_eV": 1.46, "least_direct_gap_with_spin_orbit_eV": 1.65}, "measured": ["Measured on WSe2 (2H, P63/mmc): band gap 1.2 eV.", "Measured on WSe2 (2H): band gap 1.2 eV (indirect, bulk).", "Measured on WSe2 (2H): band gap 1.2 eV (bulk).", "Measured on WSe2 (P63/mmc): smallest direct gap 1.69 eV (0 K, reflectance of the A exciton).", "Measured on WSe2 (P63/mmc): smallest direct gap 1.62 eV (300 K, piezoreflectance).", "Measured on WSe2 (2H, P63/mmc): smallest direct gap 1.71 eV (77 K, A exciton transition energy, exciton binding not added)."], "ground_state": {"method": "r²SCAN+rVV10", "program": "dft", "energy_above_hull_meV_per_atom": 5, "band_gap_eV": 1.19, "band_gap_with_spin_orbit_eV": 1.1, "magnetic_order": "none"}, "notes_on_the_results": {"notes": ["The remaining notes are on the crystal's structure and ground state.", "The crystal lies 5 meV per atom above another structure of this formula, a measured one (COD 9012193) in space group P6_3/mmc."]}, "run_times": {"this_property": ["HSE06 single point with band energies, 2 runs (12 atoms): 25 s (25 k-points, bands at 2 k-points) and 44 s (64 k-points, bands at 4 k-points) on 16 vCPUs (AMD EPYC).", "HSE06+SOC single point with band energies (12 atoms, 25 k-points, bands at 2 k-points): 1.9 min on 32 vCPUs (AMD EPYC).", "Together these used 78 vCPU-minutes."]}}